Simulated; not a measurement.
{"formula": "GeS2", "space_group": "P4_2/nmc", "property": "Seebeck coefficient against doping and temperature", "of": {"carriers": "electrons"}, "method": {"name": "Boltzmann equation at a constant relaxation time, on r²SCAN's bands with spin–orbit coupling and without rVV10", "program": "The DFT code and BoltzTraP2 26.3.1", "known_error": "In our only tests with gaps over 1 eV in r²SCAN, on three oxides and TiCoSb, whose gaps reach 2.2 eV, it fell short of all 14 measured coefficients, typically by a third. Our checks add no k-points between the lines that a note describes, so a value can occasionally be off by several times what they show, above all where many bands cross near an edge, as in a supercell."}, "notes": ["Each mass is that of one parabolic band with as many electrons and the same conductivity or Seebeck coefficient.", "The values without an axis are for grains of all orientations side by side.", "While one sign of carrier conducts, the coefficient depends on how the relaxation time changes with energy, and not on its length. The second set of values has scattering in proportion to the density of states, which in doped crystals missed measurements by more, nearly always falling short, and sometimes had the wrong sign.", "Doping only moves the Fermi level in the static crystal's bands, which is crude at 10²¹ per cm³. Phonon drag and polarons are left out, and whether the crystal can be so doped or so heated isn't calculated.", "The remaining notes are on the crystal's structure and ground state.", "A real form can lie above another if it is made at high pressure or temperature. DFT can also misrank two forms, as r²SCAN puts rutile above anatase, and hcp Co above bcc.", "The gap in r²SCAN+rVV10 is typically 20 to 30% too narrow, by our tests."], "caution": "The crystal's structure or ground state is in some doubt; see the notes after the results.", "structure": {"origin_choice": 2, "cell": {"a": 3.476, "c": 11.006}, "sites": [["Ge", "2a", 0.75, 0.25, 0.75], ["S", "4d", 0.25, 0.25, 0.1221]], "relaxed_in": "r²SCAN+rVV10", "starting_structure": "a calculated one from the Materials Project"}, "values": {"net_doping_per_cm3": [1e+18, 1e+19, 1e+20, 1e+21], "seebeck_coefficient_microvolt_per_K": {"300 K": [-316, -139, -55, -56], "600 K": [-424, -237, -138, -97], "900 K": [-538, -349, -217, -130]}, "seebeck_coefficient_with_scattering_by_density_of_states_microvolt_per_K": {"300 K": [-267, -96, 4, -11], "600 K": [-352, -164, -16, -17], "900 K": [-414, -221, -57, -14]}, "seebeck_coefficient_by_axis_microvolt_per_K": {"a": {"300 K": [-316, -139, -56, -60], "600 K": [-425, -240, -145, -104], "900 K": [-546, -358, -229, -138]}, "c": {"300 K": [-317, -140, -50, -35], "600 K": [-419, -232, -115, -59], "900 K": [-510, -319, -175, -82]}}, "conductivity_over_relaxation_time_1e18_per_ohm_m_s": {"300 K": [0.11, 1.0, 7.9, 61], "600 K": [0.096, 0.93, 7.6, 59], "900 K": [0.083, 0.81, 7.1, 56]}, "conductivity_over_relaxation_time_by_axis_1e18_per_ohm_m_s": {"a": {"300 K": [0.12, 1.1, 8.8, 76], "600 K": [0.11, 1.0, 8.7, 74], "900 K": [0.094, 0.92, 8.3, 71]}, "c": {"300 K": [0.084, 0.81, 6.2, 32], "600 K": [0.075, 0.73, 5.6, 29], "900 K": [0.061, 0.59, 4.7, 25]}}, "undoped_seebeck_coefficient_microvolt_per_K": {"900 K": -472}, "undoped_seebeck_coefficient_with_scattering_by_density_of_states_microvolt_per_K": {"900 K": -805}, "undoped_seebeck_coefficient_by_axis_microvolt_per_K": {"a": {"900 K": -370}, "c": {"900 K": -903}}, "undoped_conductivity_over_relaxation_time_1e18_per_ohm_m_s": {"900 K": 0.00097}, "undoped_conductivity_over_relaxation_time_by_axis_1e18_per_ohm_m_s": {"a": {"900 K": 0.0012}, "c": {"900 K": 0.00056}}, "undoped_carriers_of_each_sign_per_cm3": {"900 K": 9200000000000000.0}, "fermi_level_above_the_conduction_band_bottom_eV": {"300 K": [-0.03, 0.06, 0.25, 0.49], "600 K": [-0.12, 0.02, 0.22, 0.47], "900 K": [-0.25, -0.06, 0.16, 0.44]}, "conductivity_mass_in_electron_masses": {"300 K": [0.26, 0.27, 0.36, 0.46], "600 K": [0.29, 0.3, 0.37, 0.48], "900 K": [0.34, 0.35, 0.4, 0.5]}, "seebeck_mass_in_electron_masses": {"300 K": [0.25, 0.25, 0.4, 1.9], "600 K": [0.29, 0.31, 0.58, 1.7], "900 K": [0.47, 0.5, 0.8, 1.7]}, "highest_power_factor_over_relaxation_time_1e10_W_per_m_K2_s": {"300 K": 19, "600 K": 55, "900 K": 94}, "doping_at_that_power_factor_per_cm3": {"300 K": 1e+21, "600 K": 1e+21, "900 K": 1e+21}, "seebeck_coefficient_at_that_power_factor_microvolt_per_K": {"300 K": -56, "600 K": -97, "900 K": -130}, "with_a_coefficient_of_at_least_100_microvolt_per_K": {"highest_power_factor_over_relaxation_time_1e10_W_per_m_K2_s": {"300 K": 2.0, "600 K": 55}, "doping_at_that_power_factor_per_cm3": {"300 K": 1e+19, "600 K": 9e+20}, "seebeck_coefficient_at_that_power_factor_microvolt_per_K": {"300 K": -134, "600 K": -101}}, "gap_of_these_bands_eV": 1.54}, "ground_state": {"method": "r²SCAN+rVV10", "program": "dft", "energy_above_hull_meV_per_atom": 26, "magnetic_order": "none"}, "notes_on_the_results": {"notes": ["The bands have a gap of 1.54 eV, against a gap of 1.53 eV without spin–orbit coupling.", "Within 0.3 eV of their bottom, the conduction bands have minima at Γ (one valley).", "The sums count the calculated bands' states within 1.2 eV of the band edges, with BoltzTraP2's limit on the Fermi function's argument (fd._FD_XMAX) set to 60. For the second set, our script finds the mean squared velocity at each energy in bins of 0.005 meV, on up to eight randomly shifted k-meshes.", "BoltzTraP2 interpolated the bands from 739 k-points that symmetry leaves distinct, and misses further points near the edges by about 1 meV. The crystal's lattice planes lie up to 11.0 Å apart, so each k-point near a band edge was put on a line of 16 across the zone, at right angles to those planes. As a check, the sums were repeated with lines of half as many, and with a Fourier series that is smoother from one line to the next, each time with other random shifts. That changes the given tables of Seebeck coefficients and conductivities by 1% or less, with a coefficient's size taken as at least 86 μV/K and at most 500.", "The undoped values hang on the gap, and the coefficient above all on the assumption that electrons and holes have the same relaxation time. At 900 K they hold only for a perfect crystal, since a real one's defects can outnumber so few carriers. At 300 and 600 K so few carriers cross the gap that they aren't given.", "The highest power factor is sought among the dopings of 10¹⁷ to 10²¹ per cm³ that give the coefficient the carriers' own sign, and leave the Fermi level within 0.5 eV of the gap. At 300, 600 and 900 K it is still rising at one of those limits. At 300 and 600 K its coefficient is under 100 μV/K in size, so the carriers' own conduction of heat would leave a poor thermoelectric.", "The remaining notes are on the crystal's structure and ground state.", "The crystal lies 26 meV per atom above another structure of this formula, a measured one (COD 1528803) in space group I-42d, whose strongest bonds, judged by their lengths, form a three-dimensional network."]}, "run_times": {"this_property": ["r²SCAN single point, 2 runs (6 atoms): 6 s (64 k-points) and 7 s (288 k-points) on 4 vCPUs (AMD EPYC).", "r²SCAN single point with band energies, 2 runs (6 atoms, 64 k-points): 7 s (bands at 21 k-points) and 8 s (bands at 67 k-points) on 4 vCPUs (AMD EPYC).", "r²SCAN+SOC single point with band energies, 3 runs (6 atoms, 64 k-points): from 8 s (bands at 44 k-points) to 12 s (bands at 116 k-points) on 16 vCPUs (AMD EPYC), summing to 30 s.", "r²SCAN+SOC single point with band energies, 3 runs (6 atoms, 64 k-points, bands at 170 k-points): 31 to 67 s each on 4 vCPUs (Intel Xeon), summing to 2.4 min.", "BoltzTraP2, band interpolation and Boltzmann transport, 3 runs (6 atoms, 9 bands): from 22 s (397 irreducible k-points) to 34 s (739 irreducible k-points) on 4 vCPUs (AMD EPYC), summing to 80 s.", "BoltzTraP2, band interpolation and search for valleys (6 atoms, 9 bands, 235 irreducible k-points): 2 s on 4 vCPUs (Intel Xeon).", "Together these used 25 vCPU-minutes."]}}